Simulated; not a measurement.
{"formula": "Na2TmWO4(PO4)", "space_group": "Ibca", "property": "relaxed structure and formation energy", "method": {"name": "r²SCAN", "program": "our DFT code", "known_error": "On compounds of trivalent lanthanides with 4f in the core in our tests, it missed measured volumes by 1.5% and five formation enthalpies by 0.1 eV per atom on average. Its competing phases and elements may have used any of our builds. Put on one zero, their energies agreed within 0.13 meV per atom in nine of ten, but about one magnetic run in fifty ended in another state."}, "notes": ["A learned potential took the relaxation's first steps, and DFT finished it. No distortion of lower symmetry was looked for, except any that an order of spins or orbitals brings, so the crystal may be unstable against one.", "The values with spin–orbit coupling rest on a further run, with no atom moved. All the others leave it out.", "The hull is built from a list of measured and predicted phases of these elements, in the same method. Most of those were relaxed by a learned potential and then loosely by DFT, which in a few left the potential's cell as it was.", "A label such as O1 counts that element's sites, in the structure's order.", "Our list of phases has no other structure of this formula, so none was compared.", "Tm is calculated as trivalent, with its 4f electrons held in the core, so their moment and levels are left out. Its PAW file is pslibrary's, regenerated with an added f projector that was set by agreement with VASP.", "Holding 4f in the core leaves false steps in formation energy from one lanthanide to the next. In our tests against measurement, and relative to La₂O₃, the sesquioxides in plain r²SCAN are bound too weakly by 0.4 eV for each Pr, 0.25 for Nd and 0.1 for Sm, and too strongly by up to 0.1 for Tb to Er and 0.2 for Tm. Gd's and Lu's, with 4f in the valence, are 0.15 and 0.2 too weak on that scale. The steps are smaller in alloys. The energy above the hull mostly cancels these steps. A frozen 4f shell overstates the lanthanides' contraction. In our r²SCAN tests against measured cells, insulators' volumes were typically 2% too large with Pr or Nd and 1 to 2% too small with Dy to Tm, against 0.5% too large with Y, La or Lu. Tm's empty 4f level may really lie below the conduction band, and narrow the gap.", "The gap in r²SCAN is usually too narrow, unless a real 4f level lies inside it.", "Its values with spin–orbit coupling are our DFT code's without it, plus the changes that VASP finds in r²SCAN, since our DFT code can't add it with our PAW files that hold 4f electrons in the core."], "structure": {"cell": {"a": 6.782, "b": 11.97, "c": 17.979}, "sites": [["Na", "16f", 0.0056, 0.0569, 0.1542], ["Tm", "8d", 0.25, 0.3209, 0], ["W", "8e", 0, 0.25, 0.3238], ["P", "8d", 0.25, 0.0678, 0], ["O", "16f", 0.0408, 0.129, 0.7696], ["O", "16f", 0.073, 0.1484, 0.0065], ["O", "16f", 0.2142, 0.2269, 0.3802], ["O", "16f", 0.2409, 0.0088, 0.5682]], "relaxed_in": "r²SCAN", "before_relaxation": {"source": "a calculated one from the Materials Project", "space_group": "Ibca", "cell": {"a": 6.861, "b": 12.16, "c": 18.243}, "sites": [["Na", "16f", 0.0107, 0.0627, 0.1529], ["Tm", "8d", 0.25, 0.3224, 0], ["W", "8e", 0, 0.25, 0.3236], ["P", "8d", 0.25, 0.0692, 0], ["O", "16f", 0.0449, 0.13, 0.768], ["O", "16f", 0.0739, 0.1495, 0.0077], ["O", "16f", 0.2147, 0.2246, 0.381], ["O", "16f", 0.2373, 0.0073, 0.5678]]}}, "values": {"formation_energy_eV_per_atom": -2.782, "energy_above_hull_meV_per_atom": 22, "band_gap_eV": 5.35, "gap_is_direct": true, "least_direct_gap_eV": 5.35, "density_g_per_cm3": 5.08, "volume_Å3_per_atom": 14.03, "magnetic_order_without_4f_moments": "none", "formation_energy_with_spin_orbit_eV_per_atom": -2.772, "band_gap_with_spin_orbit_eV": 5.3, "least_direct_gap_with_spin_orbit_eV": 5.3, "dimensions_of_bonding": 3, "is_polar": false, "nearest_neighbours_Å": {"P–O": 1.53, "W–O": 1.77, "Tm–O": 2.22, "Na–O": 2.27}, "neighbours": {"Na": "6 O at 2.27 to 2.91 Å [1 more O at 3.27 Å]", "Tm": "8 O at 2.22 to 2.39 Å", "W": "4 O (2 at 1.77 and 2 at 1.79 Å) [WO₄ tetrahedron]", "P": "4 O (2 at 1.53 and 2 at 1.54 Å)", "O1": "1 W at 1.77 Å and 2 Na at 2.27 and 2.63 Å", "O2": "1 P at 1.54 Å, 2 Tm at 2.22 and 2.39 Å and 1 Na at 2.91 Å", "O3": "1 W at 1.79 Å, 1 Tm at 2.24 Å and 1 Na at 2.90 Å", "O4": "1 P at 1.53 Å, 2 Na at 2.35 and 2.44 Å and 1 Tm at 2.38 Å"}, "shortest_distances_of_other_pairs_Å": {"Na–P": 3.23, "Na–Tm": 3.58, "Na–Na": 3.65, "Tm–W": 3.69, "Na–W": 3.69, "Tm–Tm": 3.79}, "lowest_mixture_of_other_formulas": [{"formula": "Na2WO4", "space_group": "Fd-3m", "share_of_atoms": 0.538, "formation_energy_eV_per_atom": -2.339, "structure_is_from": "the Materials Project"}, {"formula": "TmPO4", "space_group": "I4_1/amd", "share_of_atoms": 0.462, "formation_energy_eV_per_atom": -3.347, "structure_is_from": "the Materials Project"}], "energy_above_that_mixture_meV_per_atom": 22}, "notes_on_the_results": {"notes": ["Through its 6 O, Na shares a face with 1 Tm, edges with 1 Na and 1 P, and corners with 2 Na (Na–O–Na 99°), 2 Tm, 3 W and 1 P. Through its 8 O, Tm shares faces with 2 Na, edges with 2 Tm and 2 P, and corners with 4 Na, 2 W and 2 P. Through its 4 O, W shares corners with 6 Na and 2 Tm. Through its 4 O, P shares edges with 2 Na and 2 Tm, and corners with 2 Na and 2 Tm.", "The formation energy is relative to bcc Na, hcp Tm (taken without spin, though weak 5d moments would lower that metal by about 25 meV per atom in r²SCAN with 4f frozen), bcc W, black P (measured enthalpies usually start from red P or else from white P, which lies higher) and O₂ molecules.", "The relaxed crystal is itself among the listed phases, one from the Materials Project, and the Materials Project or the COD lists a sample in its space group.", "No moments survive from a start with parallel spins.", "The band gap is direct, at the zone-boundary point k = (0, 0, 1). Here k is in the reciprocal axes of the conventional cell.", "In VASP's r²SCAN, the gap with spin–orbit coupling is 5.29 eV, against 5.34 eV without it."]}, "run_times": {"relaxation_and_ground_state": ["The learned potential PET-OMat, first guess at the structure, which DFT may not use (52 atoms): 15 s on 4 vCPUs (Intel Xeon).", "Our DFT code, r²SCAN single point, 2 runs (52 atoms): 16 s (16 k-points, spin-polarised) and 21 s (72 k-points) on 16 vCPUs (AMD EPYC).", "Our DFT code, r²SCAN relaxation (52 atoms, 16 k-points, 8 steps): 23 s on 16 vCPUs (AMD EPYC).", "Our DFT code, r²SCAN single point with band energies, 2 runs (52 atoms, 16 k-points): 16 s (bands at 10 k-points) and 27 s (bands at 36 k-points) on 16 vCPUs (AMD EPYC)."]}}